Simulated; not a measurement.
{"formula": "HgGaSeCl", "space_group": "P3m1", "property": "refractive index and optical absorption", "method": {"name": "r²SCAN+rVV10 by independent particles, moved to HSE06's gap, without excitons, local fields, phonons or spin–orbit coupling", "program": "dft", "known_error": "In our tests on 54 crystals with direct gaps over 1.2 eV, it missed the refractive index measured below the gap by 3% on average, while Abbe numbers were about a quarter too high, and absorption near the edge was often only half the measured."}, "notes": ["Local fields would lower the index and the absorption most for light polarised perpendicular to its layers. In our tests on four layered semiconductors, that index less the one within the layers was 0.2 to 0.6 too high, so a large birefringence may be half the real one, and a small one many times too small or of the wrong sign.", "The onsets share the error of HSE06's gap. In our tests on 150 semiconductors to which it gave 1 to 4 eV, HSE06 missed the measured gap by 0.3 eV on average, and was up to about 1 eV too narrow in ionic ones.", "The remaining notes are on the crystal's structure and ground state.", "The gap in r²SCAN+rVV10 is typically 20 to 30% too narrow, by our tests."], "caution": "The crystal's structure or ground state is in some doubt; see the notes after the results.", "structure": {"cell": {"a": 3.746, "c": 9.124}, "sites": [["Hg", "1a", 0, 0, 0], ["Ga", "1b", "1/3", "2/3", 0.4563], ["Se", "1c", "2/3", "1/3", 0.3344], ["Cl", "1b", "1/3", "2/3", 0.6898]], "relaxed_in": "r²SCAN+rVV10", "starting_structure": "a calculated one from the Alexandria database"}, "values": {"refractive_index_at_long_wavelengths": 2.43, "electronic_permittivity": 5.93, "refractive_index_at_589_nm": 2.71, "refractive_index_at_589_nm_by_polarisation": {"across c": 2.77, "along c": 2.59}, "birefringence_at_long_wavelengths": 0.114, "birefringence_at_589_nm": 0.179, "abbe_number": null, "onset_of_direct_absorption_at_1_per_μm_eV": 2.43, "onset_above_band_gap_eV": 0.83, "onset_of_direct_absorption_at_10_per_μm_eV": 2.85, "direct_absorption_at_589_nm_per_μm": 0, "efficiency_of_an_ideal_solar_cell_0.5_μm_thick_by_direct_absorption_percent": 8.1}, "ground_state": {"method": "r²SCAN+rVV10", "program": "dft", "energy_above_hull_meV_per_atom": 71, "magnetic_order": "none"}, "notes_on_the_results": {"notes": ["Every transition is moved up by 0.29 eV, which makes the least direct gap 2.43 eV, as in HSE06. The band gap in HSE06 is 1.61 eV, and without phonons nothing is absorbed between the two.", "The transition across r²SCAN+rVV10's least direct gap, at M, is allowed: its Kane energy 2|p|²/m is 1.93 eV, as a mean over polarisations (1.4 across c and 3.0 along c).", "The polarisations' onsets lie close together: their spread, from where one reaches 1 per μm to where all do, is 0.01 eV.", "Up to 9 eV, the mean ε₂, smoothed by 0.1 eV, has peaks of 5.0 at 3.1 eV, 6.9 at 4.6 eV, 7.4 at 5.8 eV and 7.2 at 6.9 eV.", "The mean index rises by 0.3786 from 656 to 486 nm, for an Abbe number of 4.5, which doesn't count, since the crystal absorbs at or near those wavelengths.", "Sunlight (AM1.5G) offers 25.2 mA/cm² above the band gap of 1.61 eV, of which a film 500 nm thick on a mirror, with no reflection at its front, absorbs 6.9 by direct transitions. With only the radiative loss of a perfect absorber with that gap, a film's efficiency would be 8.1%. With so indirect a gap a real film also absorbs with a phonon's help, as silicon does, and could be far more efficient.", "The remaining notes are on the crystal's structure and ground state.", "The crystal's relaxation moved far from the starting structure.", "The crystal's relaxation began in space group Cm with 4 atoms in the primitive cell, and ended within 0.03 Å of the higher symmetry of space group P3m1."]}, "run_times": {"this_property": ["HSE06 single point with band energies (4 atoms, 147 k-points, bands at 7 k-points): 15 s on 16 vCPUs (AMD EPYC).", "r²SCAN+rVV10 single point with independent-particle optics (4 atoms, 144 k-points, 49 bands, k·p interpolation between the k-points): 38 s on 4 vCPUs (Intel Xeon).", "r²SCAN+rVV10 single point with independent-particle optics (4 atoms, 144 k-points, 1 k-point for the optics, 9 empty bands): 23 s on 4 vCPUs (Intel Xeon).", "Together these used 8.1 vCPU-minutes."]}}